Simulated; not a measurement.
{"formula": "CsCeHgS3", "space_group": "Cmcm", "property": "relaxed structure and formation energy", "method": {"name": "r²SCAN+rVV10", "program": "dft", "known_error": "On compounds with a large volume per atom in our tests, it missed measured formation enthalpies by 0.06 eV per atom and volumes by 1.7% on average. Its competing phases and elements may have used any of our builds. Put on one zero, their energies agreed within 0.13 meV per atom in nine of ten, but about one magnetic run in fifty ended in another state."}, "notes": ["A learned potential took the relaxation's first steps, and DFT finished it. No distortion of lower symmetry was looked for, except any that an order of spins or orbitals brings, so the crystal may be unstable against one.", "The values with spin–orbit coupling rest on a further run, with no atom moved and the spins started along c. All the others leave it out.", "The hull is built from a list of measured and predicted phases of these elements, in the same method. Most of those were relaxed by a learned potential and then loosely by DFT, which in a few left the potential's cell as it was.", "A label such as S1 counts that element's sites, in the structure's order.", "Our list of phases has no other structure of this formula, so none was compared.", "r²SCAN leaves the 4f electron of trivalent Ce at the Fermi level, which can make an insulator a metal. A partly filled 4f shell has several states in r²SCAN, and a calculation can end in one that is up to 0.1 eV per atom above the lowest.", "Beside the open 4f shell of trivalent Ce, Eu or Yb, the gap in r²SCAN+rVV10 usually opens at the 4f levels, and was 4 to 8 times too narrow in our tests on five oxides.", "r²SCAN+rVV10 can choose the wrong magnetic order, or give one to a crystal that really has none.", "The moment on Ce is the spin alone, without the orbital moment, which opposes the spin and is usually larger."], "caution": "Some of these results are doubtful; see the notes after them.", "structure": {"cell": {"a": 4.275, "b": 15.226, "c": 10.97}, "sites": [["Cs", "4c", 0, 0.2632, 0.25], ["Ce", "4a", 0, 0, 0], ["Hg", "4c", 0, 0.5519, 0.25], ["S", "4c", 0, 0.9447, 0.25], ["S", "8f", 0, 0.3772, 0.5473]], "relaxed_in": "r²SCAN+rVV10", "before_relaxation": {"source": "a calculated one from the Open Quantum Materials Database", "space_group": "Cmcm", "cell": {"a": 4.325, "b": 15.754, "c": 11.159}, "sites": [["Cs", "4c", 0, 0.2601, 0.25], ["Ce", "4a", 0, 0, 0], ["Hg", "4c", 0, 0.5442, 0.25], ["S", "4c", 0, 0.9408, 0.25], ["S", "8f", 0, 0.3804, 0.5514]]}}, "values": {"formation_energy_eV_per_atom": -1.524, "energy_above_hull_meV_per_atom": 1, "cohesive_energy_eV_per_atom": 4.04, "band_gap_eV": 0.57, "gap_is_direct": false, "least_direct_gap_eV": 0.63, "density_g_per_cm3": 5.3, "volume_Å3_per_atom": 29.75, "magnetic_order": "antiferromagnetic", "kind_of_order_is_decided_in_this_method": false, "net_moment_μB_per_formula_unit": 0.0, "formation_energy_with_spin_orbit_eV_per_atom": -1.53, "band_gap_with_spin_orbit_eV": 0.53, "dimensions_of_bonding": 3, "is_polar": false, "nearest_neighbours_Å": {"Hg–S": 2.47, "Ce–S": 2.87, "Cs–S": 3.49}, "neighbours": {"Cs": "8 S (2 at 3.49, 2 at 3.69 and 4 at 3.75 Å)", "Ce": "6 S (2 at 2.87 and 4 at 2.89 Å) [CeS₆ octahedron, angles 84 to 96°]", "Hg": "4 S (2 at 2.47 and 2 at 2.69 Å) [HgS₄ tetrahedron, angles 105 to 128°]", "S1": "2 Hg at 2.69 Å, 2 Ce at 2.87 Å and 2 Cs at 3.49 Å", "S2": "1 Hg at 2.47 Å, 2 Ce at 2.89 Å and 3 Cs (1 at 3.69 and 2 at 3.75 Å)"}, "shortest_distances_of_other_pairs_Å": {"Ce–Hg": 3.57, "Cs–Hg": 3.86}, "lowest_mixture_of_other_formulas": [{"formula": "Cs2Hg3S4", "space_group": "Ibam", "share_of_atoms": 0.45, "formation_energy_eV_per_atom": -0.75, "structure_is_from": "the Materials Project"}, {"formula": "Ce3S5", "space_group": "Pnma", "share_of_atoms": 0.267, "formation_energy_eV_per_atom": -2.321, "structure_is_by_analogy": true}, {"formula": "CsCeS2", "space_group": "P6_3/mmc", "share_of_atoms": 0.267, "formation_energy_eV_per_atom": -2.132, "structure_is_by_analogy": true}, {"formula": "Hg", "share_of_atoms": 0.017}], "energy_above_that_mixture_meV_per_atom": 1}, "notes_on_the_results": {"notes": ["Through its 6 S, Ce shares edges with 2 Ce and 4 Hg, and corners with 2 Ce (Ce–S–Ce 146°). Through its 4 S, Hg shares edges with 4 Ce, and corners with 2 Hg (Hg–S–Hg 105°). That count leaves out Cs.", "The formation energy is relative to bcc Cs, fcc Ce, solid Hg and orthorhombic S₈.", "The magnetic order is undecided, since the states that were compared may fill their orbitals differently.", "The band gap is indirect, from the zone-boundary point k = (0.5, 0.5, 0) to Γ. The least direct gap lies at Γ. Here k is in the reciprocal axes of the conventional cell."]}, "run_times": {"relaxation_and_ground_state": ["The learned potential PET-MAD, first guess at the structure, which DFT may not use (12 atoms): 18 s on 4 vCPUs (AMD EPYC).", "r²SCAN+rVV10 single point, 3 runs (12 atoms, 48 k-points, spin-polarised): from 3.4 min (light settings) to 6.4 min on 4 vCPUs (Intel Xeon), summing to 15 min.", "r²SCAN+rVV10 single point, 8 runs (spin-polarised): from 14 s (12 atoms, 48 k-points, light settings) to 6.2 min (12 atoms, 160 k-points) on 16 vCPUs, summing to 16 min.", "r²SCAN+rVV10 relaxation (12 atoms, 81 k-points, spin-polarised, 8 steps): 2.5 min on 16 vCPUs (AMD EPYC).", "r²SCAN+rVV10 single point (12 atoms, 48 k-points, light settings): 10 s on 4 vCPUs (Intel Xeon).", "r²SCAN+rVV10 single point, 3 runs (24 atoms, 24 k-points, spin-polarised, light settings): 8 to 21 s each on 16 vCPUs, summing to 41 s.", "r²SCAN+rVV10 single point with band energies, 3 runs (12 atoms, spin-polarised): from 62 s (48 k-points, bands at 12 k-points) to 2.4 min (120 k-points, bands at 33 k-points) on 16 vCPUs (Intel Xeon), summing to 5.8 min.", "r²SCAN+rVV10+SOC single point with band energies (12 atoms, 48 k-points, bands at 12 k-points): 4.7 min on 16 vCPUs (Intel Xeon).", "Together these used 9.0 vCPU-hours."]}}